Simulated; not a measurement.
{"formula": "Zn5SeS4", "space_group": "I-4m2", "property": "point defect", "of": {"defect": "interstitial S"}, "method": {"name": "HSE06 supercell at one k-point, with the atoms held where r²SCAN left them after a search in PBEsol, and corrected for its size", "program": "VASP 6.6.1, with our DFT code for the band gap and the permittivities, and pydefect 0.10.1 for the correction", "known_error": "This sort of defect wasn't checked systematically, but donors' levels deeper than 0.1 eV were 0.3 eV from measured ones on average, and anion vacancies' 0.5 eV."}, "notes": ["VASP then ran HSE06 on six of the defect's structures and on the perfect cell, with the atoms held. Those are the states that were stable in r²SCAN or might become so, and the hybrid hasn't tested any other charge. The valence-band top is the perfect cell's highest level, moved by r²SCAN's step from its k-point to the true top, and the gap of 3.0 eV is HSE06's by our DFT code.", "Each charge's spin was chosen at a k-point that splits degenerate levels, and in PBEsol unless another came close there, so a higher one may be the true one. Only its likeliest places were calculated, so a lower one may have been missed. Only the nearest neighbours are listed, so longer bonds may be left out.", "The remaining notes are on the crystal's structure and ground state.", "The gap in r²SCAN is typically 20 to 30% too narrow, by our tests."], "caution": "Some of these results are doubtful; see the notes after them.", "structure": {"cell": {"a": 3.851, "c": 27.201}, "sites": [["Zn", "2a", 0, 0, 0], ["Zn", "4e", 0, 0, 0.1957], ["Zn", "4e", 0, 0, 0.4022], ["Se", "2c", 0, 0.5, 0.25], ["S", "4f", 0, 0.5, 0.0489], ["S", "4f", 0, 0.5, 0.6468]], "relaxed_in": "r²SCAN", "starting_structure": "a calculated one from the Materials Project"}, "values": {"host_band_gap_eV": 3.05, "stable_charges": [1, 0, -2], "transition_levels": [{"charges": "+1/0", "above_valence_band_eV": 0.42, "below_conduction_band_eV": 2.62}, {"charges": "0/-2", "above_valence_band_eV": 3.04, "below_conduction_band_eV": 0.01}]}, "ground_state": {"method": "r²SCAN", "program": "our DFT code", "energy_above_hull_meV_per_atom": 6, "magnetic_order": "none"}, "notes_on_the_results": {"notes": ["Charges from +2 to −2 were calculated, in a supercell of 90 atoms whose images lie 11.6 Å apart. There, at one mean-value k-point, away from Γ, VASP relaxed 17 defect structures with PBEsol, and then, with r²SCAN, the best at each charge that the defect held. A relaxation stops, often at its first step in the second functional, once it is predicted to gain under 4 meV more in the first or 8 meV in the second, and that gain is counted. One that runs out of steps may have up to 50 meV left. The size correction (after Kumagai and Oba) uses a static permittivity of 8.7.", "As the Fermi level rises through the gap, the defect's charge goes from +1 to 0, then −2. (+1/0) lies 0.42 eV above the valence-band top and 2.62 eV below the conduction-band bottom. (0/−2) lies 3.04 eV above the valence-band top and 0.01 eV below the conduction-band bottom. It takes more than one electron at once (negative U), and there the charge −1 lies 0.71 eV higher.", "Counting from the valence-band top, the study from r²SCAN's energies, in the same gap, has (+1/0) at 0.53 eV; (0/−2) at 2.93 eV.", "At a charge of −2, it has 4 Zn at 2.26 Å. At a charge of 0, it has 1 S at 2.04 Å and 2 Zn at 2.26 to 2.33 Å, and one S atom has moved 1.1 Å away from it. At a charge of +1, with one unpaired electron and 64% of the atoms' spin on two S, it has 1 S at 1.97 Å and 2 Zn at 2.38 Å, and one S atom has moved 0.9 Å away from it.", "That near the conduction-band bottom, and at so high a charge, (0/−2) may not lie in the gap at all, given the error of the correction for the cell's size.", "HSE06 often makes so wide a gap too narrow, by a few tenths of an eV or, in the widest, by over 2 eV, so levels may lie further from one edge or both than is given, and one just inside the true gap may be missed."]}, "run_times": {"this_property": ["Our DFT code, r²SCAN single point (10 atoms, 49 k-points): 9 s on 4 vCPUs (AMD EPYC).", "Our DFT code, HSE06 single point (10 atoms, 49 k-points): 41 s on 16 vCPUs (AMD EPYC).", "Our DFT code, r²SCAN single point with band energies (10 atoms, 144 k-points, bands at 4 k-points): 14 s on 4 vCPUs (AMD EPYC).", "Our DFT code, r²SCAN DFPT Γ-point phonons, permittivity and Born charges with their ground state (10 atoms, 81 k-points, further k-points of its own for the field's response): 33 s on 16 vCPUs (AMD EPYC).", "pydefect, finite-size charge corrections, 26 runs: 2 to 10 s each on 4 vCPUs, summing to 79 s.", "Its runs, timed or not, include those on the perfect crystal, and the semilocal search for the defect's structures."]}}